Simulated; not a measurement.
{"formula": "SrScPd2", "space_group": "P4/mmm", "property": "orbital make-up of the electronic states", "method": {"name": "r²SCAN, with Löwdin's projections of the states", "program": "our DFT code", "known_error": "In our tests on 61 crystals, our DFT code and VASP agreed within 0.05 eV on a centre and 1 point on a share nine times in ten, but another choice of orbitals often changes a share by 10 to 60% of itself, and typically moves a centre by 0.1 eV, or by 0.3 for an early metal's d and 0.7 for a metal's p."}, "notes": ["Our DFT code projects the states on free atoms' orbitals, made orthogonal by Löwdin's method, and our own script averages over energy, so counts and shares are approximate.", "A shell's centre is the mean energy of the middle 80% of its filled states, over all its element's atoms, and its marks are the means around their 10% and 90% points. Its count includes its share of the bonds, so a formally empty shell has one too.", "Energies are from the Fermi level, and states are counted down to −12 eV, or −17 for Sc 3d. A shell may have gaps between its marks, so its centre is a mean and needn't be a level. Weight in a distant band can pull a mark far out, and the centre too.", "Densities of states are of both spins, and are converged to about 5%, except beside narrow peaks and in dips. Those at the Fermi level are averaged over about 0.1 eV, so beside a steep edge they take in its tail.", "The rest of the states lies in shells that aren't named, such as most elements' outer s, or in no orbital, as between the atoms. Most metals' empty p shells aren't projected on, so their neighbours' counts and shares take in part of that weight.", "The empty d shell of Sr is projected on for the shares, and not for the counts.", "The d shells of Sr and Sc are wide enough to take in part of the neighbours' states, so their weight in the filled states and at the Fermi level can be too high."], "values": {"filled_shells": {"Sc 3d": {"electrons_per_atom": 1.7, "centre_eV": -2.45, "lower_mark_eV": -4.1, "upper_mark_eV": -0.3}, "Pd 4d": {"electrons_per_atom": 9.5, "centre_eV": -3.22, "lower_mark_eV": -4.1, "upper_mark_eV": -2.3}}, "states_at_the_fermi_level_per_eV_per_atom": 0.58, "mean_states_per_eV_per_atom_in_ranges_from_the_fermi_level": {"−1.5 to 0 eV": 0.43, "−0.3 to 0 eV": 0.48, "0 to 0.3 eV": 0.64, "0 to 1.5 eV": 0.75}, "shares_at_the_fermi_level_percent": {"Sc 3d": 37, "Sr 4d": 25, "Pd 4d": 10, "the rest": 28}, "states_at_the_fermi_level_per_eV_per_atom_of_its_element": {"Sr 4d": 0.58, "Sc 3d": 0.86, "Pd 4d": 0.12}}, "structure": {"cell": {"a": 3.428, "c": 7.27}, "sites": [["Sr", "1a", 0, 0, 0], ["Sc", "1b", 0, 0, 0.5], ["Pd", "2h", 0.5, 0.5, 0.3013]], "relaxed_in": "r²SCAN", "starting_structure": "a calculated one from the Alexandria database"}, "ground_state": {"method": "r²SCAN", "program": "our DFT code", "energy_above_hull_meV_per_atom": 39, "magnetic_order": "none"}, "notes_on_the_results": {"notes": ["Within 1.5 eV of the Fermi level the density of states, per eV and atom and averaged over about 0.1 eV, is highest (1.32) at the upper end of that range. Within 1.5 eV of the Fermi level it is lowest (0.27) at −0.45 eV."]}, "run_times": {"this_property": ["Our DFT code, r²SCAN single point with density of states, 2 runs (4 atoms, 500 k-points, 3,249-point k-mesh for the density of states): 23 to 24 s each on 4 vCPUs (AMD EPYC).", "Of these, the runs added for the analysis of the shells (methods run: r²SCAN) used 96 vCPU-seconds.", "Of these, the runs added for the analysis of the Fermi level (methods run: r²SCAN) used 92 vCPU-seconds.", "A calculation may also rest on runs that weren't added for it."]}}